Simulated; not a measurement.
{"formula": "Ho2CdGe2", "space_group": "P4/mbm", "property": "phonon-limited electrical resistivity", "method": {"name": "Harmonic phonons and their coupling to the electrons by linear response in r²SCAN, without spin–orbit coupling, and then the Boltzmann equation, whose result our own script scales to the converged plasma energy", "program": "our DFT code", "known_error": "In our tests it gave 0.35 to 1.6 times the measured resistivities of 37 compounds, and typically 0.85 times, but no crystal in those tests has 4f moments."}, "notes": ["The mesh of phonons stands for a supercell 13 Å wide. The electrons' smearing of 0.4 eV, with which the phonons were calculated, can hide a weak charge-density wave. For the sums over the Fermi surface, the phonons and their coupling were interpolated onto a much denser mesh.", "The resistivity that is given without an axis is the inverse of the conductivity's mean over directions, the mean free path is a mean too, and the plasma energy a root mean square.", "The 4f moments of Ho, which would scatter the carriers too, are left out.", "In our tests on 20 superconductors, λ in r²SCAN was typically 1.5 times the value inferred from experiment.", "The remaining notes are on the crystal's structure and ground state.", "Ho is calculated as trivalent, with its 4f electrons held in the core, so their moment and levels are left out. Its PAW file is pslibrary's, regenerated with an added f projector that was set by agreement with VASP."], "caution": "Some of these results are doubtful; see the notes after them.", "structure": {"cell": {"a": 7.248, "c": 4.156}, "sites": [["Ho", "4g", 0.1784, 0.6784, 0], ["Cd", "2b", 0, 0, 0.5], ["Ge", "4h", 0.3785, 0.8785, 0.5]], "relaxed_in": "r²SCAN", "starting_structure": "a calculated one from the Open Quantum Materials Database"}, "values": {"resistivity_300K_microohm_cm": 39, "resistivity_by_axis_300K_microohm_cm": {"a": 43, "c": 33}, "resistivity_rise_300K_percent_per_K": 0.35, "resistivity_77K_microohm_cm": 7.1, "resistivity_of_8nm_wire_along_best_of_three_axes_300K_microohm_cm": 47, "current_weighted_mean_free_path_300K_nm": 8.8, "drude_lifetime_300K_fs": 14, "electronic_thermal_conductivity_by_wiedemann_franz_300K_W_per_m_K": 19, "plasma_energy_eV": 3.0, "plasma_energy_by_axis_eV": {"a": 2.8, "c": 3.5}, "root_mean_square_fermi_speed_1e6_m_per_s": 0.53, "states_of_both_spins_at_fermi_level_per_eV_per_atom": 0.27, "electron_phonon_coupling_lambda": 0.28, "transport_electron_phonon_coupling": 0.31, "phonon_energy_below_which_half_of_the_transport_coupling_lies_meV": 13, "phonon_energy_below_which_half_of_the_resistivity_at_77K_lies_meV": 12}, "ground_state": {"method": "r²SCAN", "program": "our DFT code", "energy_above_hull_meV_per_atom": 0, "magnetic_order_without_4f_moments": "none"}, "notes_on_the_results": {"notes": ["In μΩ cm, the resistivity is 1207 times the transport coupling, λ_tr, over the square of the plasma energy in eV, times 0.97 for how fully 300 K excites the phonons, and times 0.98 for the rest: the current favours the states that scatter least, and the bands change within kT of the Fermi level. The rise with temperature and the value at 77 K are by Ziman's formula, which at 77 K lay 10 to 80% above the full Boltzmann equation in our tests.", "The wire is a square one along c, the best of three directions at right angles, whose walls scatter every electron diffusely. Wires in other directions may differ: in our two tests on cubic metals, they gave up to 7% more in NiAl, and about twice as much in ReO₃.", "The mean free path isn't scaled to the converged plasma energy, and its convergence with the mesh for the Fermi surface wasn't checked. With an eighth of the points on the mesh for the Fermi surface, the resistivity comes out 1% lower, and the wire's differs by 1%. The full mesh's density of states is within 3% of the converged one. The phonons' own mesh wasn't refined. At q = (0.5, 0, 0) and q = (0.5, 0, 0.5) in the reciprocal axes of the cell that is given, where a distortion would double the primitive cell, the phonons are merely interpolated, so an instability there could be missed."]}, "run_times": {"this_property": ["Our DFT code, r²SCAN single point, 2 runs (10 atoms): 6 s (48 k-points) and 17 s (384 k-points) on 4 vCPUs (AMD EPYC).", "Our DFT code, r²SCAN relaxation (10 atoms, 225 k-points, 4 steps): 10 s on 16 vCPUs (AMD EPYC).", "Our DFT code, r²SCAN DFPT electron–phonon coupling with its ground state, Boltzmann resistivity and Eliashberg equations (10 atoms, 216 k-points, 8-point q-mesh, 4,096-point fine k- and q-mesh): 33 min on 60 vCPUs (AMD EPYC).", "Together these used 33 vCPU-hours."]}}